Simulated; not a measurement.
{"formula": "ZnIn2O4", "space_group": "Pnma", "property": "electronic permittivity and Born charges", "method": {"name": "HSE06 perturbation theory, with the ions held, on the structure from r²SCAN", "program": "dft", "known_error": "In our tests of HSE06 on 19 crystals without moments, the electronic permittivity was typically 2% from the measured one, and at worst 35% too low."}, "notes": ["The indices and the reflectance, at normal incidence, hold well below the gap and above the vibrations, and the polarisability is by Clausius and Mossotti's relation. A single permittivity is a mean over directions, and the single index and the reflectance follow from the mean electronic permittivity. The principal indices are listed lowest first, and the birefringence is their spread.", "Tensors have x along a and y in the plane of a and b, and a Born tensor is that of the atom at its site's listed position, with a row for each direction of the field. An element's sites are numbered in the structure's order.", "The structure's stability wasn't tested in HSE06.", "The remaining notes are on the crystal's structure and ground state.", "The gap of an oxide of Zn, Cd, In or tetravalent Sn in r²SCAN is often half the real one."], "caution": "Some of these results are doubtful; see the notes after them.", "values": {"electronic_permittivity": 4.01, "refractive_index": 2.0, "principal_refractive_indices": [1.992, 1.996, 2.021], "birefringence": 0.029, "reflectance_below_the_gap": 0.112, "electronic_polarisability_Å3_per_formula_unit": 10.8, "electronic_permittivity_tensor": [[4.09, 0, 0], [0, 3.98, 0], [0, 0, 3.97]], "born_charges_e": [{"site": "Zn", "mean": 2.05, "tensor": [[2.42, 0, 0.04], [0, 1.17, 0], [-0.09, 0, 2.57]]}, {"site": "In1", "mean": 3.29, "tensor": [[3.38, 0, -0.45], [0, 3.53, 0], [-0.32, 0, 2.95]]}, {"site": "In2", "mean": 3.29, "tensor": [[3.2, 0, 0.29], [0, 3.57, 0], [0.38, 0, 3.09]]}, {"site": "O1", "mean": -2.24, "tensor": [[-2.18, 0, -0.13], [0, -2.13, 0], [-0.28, 0, -2.41]]}, {"site": "O2", "mean": -2.16, "tensor": [[-2.26, 0, -0.12], [0, -1.98, 0], [-0.09, 0, -2.25]]}, {"site": "O3", "mean": -2.1, "tensor": [[-2.29, 0, 0.03], [0, -1.99, 0], [0.2, 0, -2.04]]}, {"site": "O4", "mean": -2.12, "tensor": [[-2.27, 0, -0.3], [0, -2.18, 0], [-0.22, 0, -1.9]]}]}, "structure": {"cell": {"a": 10.41, "b": 3.284, "c": 10.536}, "sites": [["Zn", "4c", 0.1307, 0.25, 0.0833], ["In", "4c", 0.1115, 0.25, 0.4178], ["In", "4c", 0.139, 0.25, 0.7852], ["O", "4c", 0.0244, 0.25, 0.6132], ["O", "4c", 0.2261, 0.25, 0.2425], ["O", "4c", 0.261, 0.25, 0.9615], ["O", "4c", 0.4591, 0.25, 0.3746]], "relaxed_in": "r²SCAN", "starting_structure": "a calculated one from the Alexandria database"}, "ground_state": {"method": "r²SCAN", "program": "dft", "energy_above_hull_meV_per_atom": 73, "magnetic_order": "none"}, "notes_on_the_results": {"notes": ["Those differ slightly, which adds to the error of any difference between the runs, and can by itself fail a check.", "The field's k-mesh was a little too coarse. So HSE06's response is corrected by two thirds of the change that r²SCAN shows from that mesh to a converged one, since HSE06's electronic permittivity changed by about that share in our tests. Uncorrected, the mean electronic permittivity is 3.98.", "Where the gap without exact exchange is narrow or closed, as it is here, HSE06's electronic permittivity can be far off.", "The remaining notes are on the crystal's structure and ground state.", "Another structure of this formula, one from the Materials Project in space group Fd-3m, lies 40 meV per atom below the crystal."]}, "run_times": {"this_property": ["HSE06 single point (28 atoms, 24 k-points): 17 s on 16 vCPUs (AMD EPYC).", "HSE06 DFPT permittivity and Born charges with their ground state (28 atoms, 24 k-points): 28 min on 32 vCPUs (Intel Xeon).", "r²SCAN DFPT permittivity and Born charges with their ground state (28 atoms, 24 k-points): 4.1 min on 16 vCPUs (Intel Xeon).", "r²SCAN DFPT permittivity and Born charges with their ground state (28 atoms, 90 k-points, further k-points of its own for the field's response): 1.8 min on 16 vCPUs (AMD EPYC).", "Together these used 17 vCPU-hours."]}}